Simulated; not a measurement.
{"formula": "ZrAgAu6", "space_group": "C2/m", "property": "optical response and colour of a metal", "method": {"name": "r²SCAN", "program": "dft", "known_error": "In our tests on 21 metals, its reflectance near 633 nm missed the measured one by 4 percentage points in the median, but by 19 to 28 in copper, TiN and AuAl₂, and in an earlier test by 38 in VN."}, "notes": ["The spectrum is that of independent particles, without local fields or spin–orbit coupling. The free electrons' damping isn't calculated, but taken as 0.1 eV. The transitions between bands are smeared by 0.1 eV, and their lifetimes, which would smooth peaks and dips, are left out.", "A reflectance is a flat surface's at normal incidence, and the colour is that of its mirror reflection in daylight. They and ε are means over polarisations. The film is free-standing and has that mean ε, and the sunlight is AM1.5G. The sphere is far smaller than the wavelength, and a value for a range is a mean over photon energy. The dip is the lowest clear local minimum from 390 to 750 nm, and its place is only rough.", "r²SCAN puts the filled d bands of Au too high, so any transitions from them begin too low, in a true metal by some tenths of an eV.", "The lowest plasmon is taken as the first energy at which ε₁ rises through zero with an ε₂ under 2, or under 5 if that zero is sharp."], "values": {"unscreened_plasma_energy_of_free_electrons_eV": 4.52, "least_unscreened_plasma_energy_over_polarisations_eV": 4.17, "polarisation_of_plasmon_and_onset": "in the direction in which the crystal conducts best", "lowest_plasmon_eV": null, "interband_onset_eV": null, "reflectance_percent": {"450 nm": 54, "550 nm": 52, "633 nm": 53, "650 nm": 53}, "permittivity_at_633_nm": {"ε1": 1.9, "ε2": 18}, "dip_in_reflectance": {"wavelength_nm": 570, "reflectance_percent": 51}, "interband_ε2": {"0.5 eV": 60, "0.75 eV": 43, "1 eV": 33, "1.25 eV": 31, "1.5 eV": 22, "2 eV": 18, "3 eV": 17, "5 eV": 7.2}, "colour_CIELAB": {"L*": 78, "a*": 0, "b*": -2, "C*": 2}, "sunlight_absorbed_by_an_opaque_piece_percent": 41, "daylight_through_a_10_nm_film_percent": 22, "width_of_hyperbolic_range_eV": 0.0, "absorption_of_a_small_sphere_in_water_um2_per_um3": {"400 to 700 nm": 13, "700 to 1350 nm": 5.4}, "mean_interband_ε2_from_800_to_2500_nm": 36}, "structure": {"cell": {"a": 9.182, "b": 4.178, "c": 8.432, "beta": 117.75}, "sites": [["Zr", "2a", 0, 0, 0], ["Ag", "2c", 0, 0, 0.5], ["Au", "4i", 0.2481, 0, 0.3747], ["Au", "4i", 0.2498, 0, 0.8753], ["Au", "4i", 0.4977, 0, 0.751]], "relaxed_in": "r²SCAN", "starting_structure": "a calculated one from the Alexandria database"}, "ground_state": {"method": "r²SCAN", "program": "dft", "energy_above_hull_meV_per_atom": 30, "magnetic_order": "none"}, "notes_on_the_results": {"notes": ["The free electrons' plasma energy is 4.52 eV (4.8 along a, 4.6 along b and 4.2 perpendicular to the ab plane). The plasmon is given for light polarised in the direction in which the crystal conducts best. That polarisation's ε₁ first rises through zero at 1.23 eV, but with an ε₂ of 21 that is too damped to count as a plasmon. That polarisation has no plasmon up to 23 eV.", "For light polarised in the direction in which the crystal conducts best, the ε₂ of the transitions between bands is already over 1 at 0.3 eV, the lowest energy that is looked at, so no onset is given.", "At 633 nm, by axis, ε is −5.8 + 16i along b, 2.3 + 17i at 39° from c and 9.2 + 22i at 11° from a. Depending on the polarisation, the reflectance runs from 49 to 58%, a contrast of 10 points by the unrounded values.", "The absorption of a small sphere of it in water has no strong, clear peak between 0.5 and 5 eV, but rises to 70 μm² per μm³ by 5 eV. The sphere's plasmon needs ε₁ near −3.5 and a small ε₂.", "From 1.23 eV to 2.19 eV, ε₁ is negative for one polarisation and positive for another, and that is the widest of several such stretches. But to count as hyperbolic it has to be larger in size than ε₂ in both, and no such range is 0.05 eV wide. Within that stretch it comes nearest at 1.88 eV, where ε is −7.6 + 18i along b and 8.6 + 21i at 5° from a."]}, "run_times": {"this_property": ["r²SCAN single point with independent-particle optics (8 atoms, 450 k-points, 122 bands, k·p interpolation between the k-points): 2.0 min on 4 vCPUs (AMD EPYC)."]}}